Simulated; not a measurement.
{"formula": "Ti2InSb3", "space_group": "P-4m2", "property": "electric field gradients and quadrupole couplings", "method": {"name": "r²SCAN", "program": "dft", "known_error": "In our tests on 74 crystals, none a known magnet or with a U, 83 quadrupole couplings lay typically 10% from the measured ones, but small ones can be far off, and in four salts with nearly degenerate d orbitals Fe's Mössbauer splittings were mostly 1.6 to 3 times too large."}, "notes": ["The gradients are for atoms at rest. Vzz is the tensor's principal value of largest size. A coupling is the size of eQVzz/h, for the isotope's tabulated quadrupole moment Q (Stone, IAEA, INDC(NDS)-0833, 2021). A site's number counts its element's sites in the structure's order.", "Spin–orbit coupling is left out, which can move the gradients at and beside In and Sb. In our tests it moved some heavy elements' by next to nothing, and Bi's in Bi₂Se₃ by over half.", "The gradients are those of the magnetic state, whose order, uneven filling of the orbitals or slight distortion can give a site a gradient or an asymmetry that the structure's symmetry forbids. Where it makes a site's atoms differ, the largest is given. An NQR line leaves out the hyperfine field of that order, which would split it."], "caution": "Some of these results are doubtful; see the notes after them.", "structure": {"cell": {"a": 3.969, "c": 8.361}, "sites": [["Ti", "2g", 0, 0.5, 0.2679], ["In", "1a", 0, 0, 0], ["Sb", "1b", 0.5, 0.5, 0], ["Sb", "2g", 0, 0.5, 0.6184]], "relaxed_in": "r²SCAN", "starting_structure": "a guess, made by putting other elements into a structure that a learned potential had relaxed, and scaling its cell"}, "values": {"sites": {"Ti": {"Vzz_1e21_V_per_m2": -1.74, "asymmetry": 0.82, "isotope": "49Ti", "quadrupole_coupling_size_MHz": 10.4, "highest_NQR_line_MHz": 2.06}, "In": {"Vzz_1e21_V_per_m2": -8.44, "asymmetry": 0.02, "isotope": "115In", "quadrupole_coupling_size_MHz": 157, "highest_NQR_line_MHz": 26.2}, "Sb1": {"Vzz_1e21_V_per_m2": -13.6, "asymmetry": 0.01, "Vzz_axis": "along c", "isotope": "121Sb", "quadrupole_coupling_size_MHz": 178, "highest_NQR_line_MHz": 53.5}, "Sb2": {"Vzz_1e21_V_per_m2": -2.67, "asymmetry": 0.27, "Vzz_axis": "at right angles to c", "isotope": "121Sb", "quadrupole_coupling_size_MHz": 35.0, "highest_NQR_line_MHz": 10.4}}}, "ground_state": {"method": "r²SCAN", "program": "dft", "energy_above_hull_meV_per_atom": 164, "magnetic_order": "antiferromagnetic"}, "notes_on_the_results": {"notes": ["At Sb2, a coarser mesh of k-points changes the gradient by 12%.", "By Löwdin's projections, Sb1's p orbital along the axis of Vzz holds 1.32 electrons, and the two across it 1.09 each on average; Sb2's p orbital along the axis of Vzz holds 1.21 electrons, and the two across it 1.17 each on average. These counts move charge from anions to cations, so they compare only between sites with like neighbours, and to about 0.03 electron. In our tests such counts followed large changes of a gradient, but not always those of about 10%.", "At Ti and In, a coarser mesh of k-points may change the gradient by up to a quarter, or by 0.04 × 10²¹ V/m² where it is small.", "Where the asymmetry is near 1, Vzz's sign and axis say little.", "The remaining notes are on the crystal's structure and ground state.", "Only some starts reach its moments, and DFT often gives such a metal moments that the real one lacks, so this one's may not be real."]}, "run_times": {"this_property": ["r²SCAN single point with electric field gradients, 2 runs (12 atoms, spin-polarised): 76 s (350 k-points) and 2.5 min (756 k-points) on 16 vCPUs (AMD EPYC).", "r²SCAN single point (12 atoms, 384 k-points, spin-polarised): 1.8 min on 16 vCPUs (AMD EPYC).", "Together these used 89 vCPU-minutes."]}}